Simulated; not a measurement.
{"formula": "YNbCo2Sb2", "space_group": "Pmn2_1", "property": "refractive index and optical absorption", "method": {"name": "r²SCAN by independent particles, moved to HSE06's gap, without excitons, local fields, phonons or spin–orbit coupling", "program": "dft", "known_error": "In our tests on 54 crystals with direct gaps over 1.2 eV, it missed the refractive index measured below the gap by 3% on average, while Abbe numbers were about a quarter too high, and absorption near the edge was often only half the measured."}, "notes": ["If p, d or f levels of Sb form a band edge, spin–orbit coupling mixes them, which can brighten a weak or forbidden transition, though not one that parity forbids, and can shrink the spread between polarisations.", "The onsets share the error of HSE06's gap. In our tests on eight compounds of Cr, Fe, Co or Ni without moments, HSE06's gap was always wider than the measured one, by 0.5 to 2.3 eV, about as much as it lay above plain r²SCAN's.", "Coordinates of k are in the reciprocal axes of the conventional cell.", "The remaining notes are on the crystal's structure and ground state.", "r²SCAN puts the magnetic metals Cr, Fe and Co too low in energy beside many of their compounds, so one that has been made can seem unstable, most of all where that element is among its competing phases."], "caution": "The crystal's structure or ground state is in some doubt; see the notes after the results.", "values": {"refractive_index_at_long_wavelengths": 4.15, "electronic_permittivity": 17.2, "refractive_index_at_589_nm": 5.8, "refractive_index_at_589_nm_by_polarisation": {"along a": 5.63, "along b": 5.79, "along c": 5.98}, "birefringence_at_long_wavelengths": 0.081, "birefringence_at_589_nm": 0.348, "abbe_number": null, "onset_of_direct_absorption_at_1_per_μm_eV": 1.53, "onset_above_band_gap_eV": 0.17, "onset_of_direct_absorption_at_10_per_μm_eV": 1.91, "direct_absorption_at_589_nm_per_μm": 24, "efficiency_of_an_ideal_solar_cell_0.5_μm_thick_by_direct_absorption_percent": 27.8}, "structure": {"cell": {"a": 4.304, "b": 8.684, "c": 6.119}, "sites": [["Y", "2a", 0, 0.1223, 0], ["Nb", "2a", 0, 0.6212, 0.0164], ["Co", "2a", 0, 0.3899, 0.2731], ["Co", "2a", 0, 0.8445, 0.2309], ["Sb", "2a", 0, 0.1363, 0.4993], ["Sb", "2a", 0, 0.6209, 0.5197]], "relaxed_in": "r²SCAN", "starting_structure": "a calculated one from the Open Quantum Materials Database"}, "ground_state": {"method": "r²SCAN", "program": "dft", "energy_above_hull_meV_per_atom": 69, "magnetic_order": "none"}, "notes_on_the_results": {"notes": ["Every transition is moved up by 0.29 eV, which makes the least direct gap 1.41 eV, as in HSE06. The band gap in HSE06 is 1.36 eV, and without phonons nothing is absorbed between the two.", "The transition across r²SCAN's least direct gap, at a point near k = (0, 0, 0.43), is weak: its Kane energy 2|p|²/m is 0.08 eV, as a mean over polarisations (0.00 along a, 0.05 along b and 0.19 along c). That is summed over the 2 transitions within about 0.03 eV of the lowest. The first transition at that point whose mean Kane energy is 1 eV or more lies 0.75 eV higher.", "Some polarisation reaches 1 per μm at 1.46 eV, and at 1.60 eV all of them do, a spread of 0.14 eV. By axis, it is first reached at 1.46 eV along a, 1.60 eV along b and 1.54 eV along c.", "Up to 8 eV, the mean ε₂, smoothed, has a peak of 29 at 2.5 eV.", "Light of 589 nm lies above the direct gap, so the index there is the real part of a complex one, which we haven't tested and which can change fast with the wavelength. The mean index doesn't rise from 656 nm to 486, where it is 5.72 and 5.16, so it has no Abbe number.", "Sunlight (AM1.5G) offers 34.4 mA/cm² above the band gap of 1.36 eV, of which a film 500 nm thick on a mirror, with no reflection at its front, absorbs 28.6. With only the radiative loss of a perfect absorber with that gap, a film's efficiency would be 27.8%.", "The remaining notes are on the crystal's structure and ground state.", "Without spin–orbit coupling, a narrow gap in r²SCAN of a compound of Sb, Te, Hg or Tl can be too wide as well as too narrow."]}, "run_times": {"this_property": ["HSE06 single point with band energies (12 atoms, 105 k-points, bands at 11 k-points): 1.9 min on 16 vCPUs (AMD EPYC).", "r²SCAN single point with independent-particle optics, 2 runs (12 atoms, 80 k-points): 61 s (1 k-point for the optics, 58 empty bands) and 8.2 min (85 empty bands) on 4 vCPUs (AMD EPYC).", "Together these used 68 vCPU-minutes."]}}